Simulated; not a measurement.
{"formula": "NiPtGe", "space_group": "P4/nmm", "property": "relaxed structure and formation energy", "method": {"name": "r²SCAN", "program": "our DFT code", "known_error": "On alloys and other crystals with few anions or none in our tests, it missed measured formation enthalpies by 0.05 eV per atom and volumes by 1.5% on average. Its competing phases and elements may have used any of our builds. Put on one zero, their energies agreed within 0.13 meV per atom in nine of ten, but about one magnetic run in fifty ended in another state."}, "notes": ["A learned potential took the relaxation's first steps, and DFT finished it. No distortion of lower symmetry was looked for, except any that an order of spins or orbitals brings, so the crystal may be unstable against one.", "The values with spin–orbit coupling rest on a further run, with no atom moved. All the others leave it out. In our tests on six compounds, our DFT code and VASP differed by 0.01 eV per atom on average in the coupling's effect on the formation energy.", "The hull is built from a list of measured and predicted phases of these elements, in the same method. Most of those were relaxed by a learned potential and then loosely by DFT, which in a few left the potential's cell as it was.", "In our tests the cohesive energies of 22 transition metals missed by 0.4 eV per atom on average, and a compound carries its elements' errors in proportion.", "The states at the Fermi level are averaged over about 0.1 eV.", "The formation energy is relative to ferromagnetic fcc Ni, fcc Pt and diamond Ge.", "Our list of phases has no other structure of this formula, so none was compared."], "structure": {"origin_choice": 2, "cell": {"a": 3.64, "c": 6.147}, "sites": [["Ni", "2a", 0.75, 0.25, 0], ["Pt", "2c", 0.25, 0.25, 0.3571], ["Ge", "2c", 0.25, 0.25, 0.7535]], "relaxed_in": "r²SCAN", "before_relaxation": {"source": "a calculated one from the Open Quantum Materials Database", "space_group": "P4/nmm", "origin_choice": 2, "cell": {"a": 3.67, "c": 6.214}, "sites": [["Ni", "2a", 0.75, 0.25, 0], ["Pt", "2c", 0.25, 0.25, 0.3567], ["Ge", "2c", 0.25, 0.25, 0.7525]]}}, "values": {"formation_energy_eV_per_atom": -0.371, "energy_above_hull_meV_per_atom": 0, "cohesive_energy_eV_per_atom": 5.11, "band_gap_eV": 0.0, "states_at_fermi_level_per_eV_per_atom": 0.13, "unenhanced_sommerfeld_coefficient_mJ_per_K2_per_mol_of_atoms": 0.31, "density_g_per_cm3": 13.31, "volume_Å3_per_atom": 13.58, "magnetic_order": "none", "formation_energy_with_spin_orbit_eV_per_atom": -0.345, "band_gap_with_spin_orbit_eV": 0.0, "states_at_fermi_level_with_spin_orbit_per_eV_per_atom": 0.13, "dimensions_of_bonding": 3, "is_polar": false, "nearest_neighbours_Å": {"Ni–Ge": 2.37, "Pt–Ge": 2.44}, "neighbours": {"Ni": "4 Ge at 2.37 Å, 4 Ni at 2.57 Å and 4 Pt at 2.85 Å [cuboctahedron]", "Pt": "5 Ge (1 at 2.44 and 4 at 2.66 Å), 4 Ni at 2.85 Å and 4 Pt at 3.12 Å", "Ge": "4 Ni at 2.37 Å and 5 Pt (1 at 2.44 and 4 at 2.66 Å)"}, "shortest_distances_of_other_pairs_Å": {"Ge–Ge": 3.64}, "lowest_mixture_of_other_formulas": [{"formula": "Ni3Ge", "space_group": "Pm-3m", "share_of_atoms": 0.444, "formation_energy_eV_per_atom": -0.244, "structure_is_from": "the Materials Project"}, {"formula": "Pt2Ge", "space_group": "I4/mmm", "share_of_atoms": 0.333, "formation_energy_eV_per_atom": -0.428, "structure_is_by_analogy": true}, {"formula": "PtGe", "space_group": "Pnma", "share_of_atoms": 0.222, "formation_energy_eV_per_atom": -0.471, "structure_is_from": "the Materials Project"}], "energy_above_that_mixture_meV_per_atom": -15}, "notes_on_the_results": {"notes": ["The relaxed crystal is itself among the listed phases, one built by analogy with a form of NiPdGe.", "No lower state came from starting with parallel spins."]}, "run_times": {"relaxation_and_ground_state": ["The learned potential PET-OMat, first guess at the structure, which DFT may not use (6 atoms): 7 s on 4 vCPUs (Intel Xeon).", "Our DFT code, r²SCAN single point, 5 runs (6 atoms): from 5 s (384 k-points, light settings) to 12 s (1,152 k-points) on 4 vCPUs (AMD EPYC), summing to 41 s.", "Our DFT code, r²SCAN relaxation (6 atoms, 432 k-points, 6 steps): 11 s on 4 vCPUs (AMD EPYC).", "Our DFT code, r²SCAN single point with band energies (6 atoms, 512 k-points, bands at 260 k-points): 16 s on 4 vCPUs (AMD EPYC).", "Our DFT code, r²SCAN single point with density of states (6 atoms, 216 k-points, 1,728-point k-mesh for the density of states): 9 s on 4 vCPUs (AMD EPYC).", "Our DFT code, r²SCAN+SOC single point with density of states (6 atoms, 216 k-points, 1,728-point k-mesh for the density of states): 12 s on 16 vCPUs (AMD EPYC).", "Together these used 8.8 vCPU-minutes."]}}